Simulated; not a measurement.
{"formula": "BiInSn2S5", "space_group": "Cmc2_1", "property": "electronic permittivity and Born charges", "method": {"name": "HSE06 perturbation theory, with the ions held, on the structure from r²SCAN+rVV10", "program": "dft", "known_error": "In our tests of HSE06 on 19 crystals without moments, the electronic permittivity was typically 2% from the measured one, and at worst 35% too low."}, "notes": ["The indices and the reflectance, at normal incidence, hold well below the gap and above the vibrations, and the polarisability is by Clausius and Mossotti's relation. A single permittivity is a mean over directions, and the single index and the reflectance follow from the mean electronic permittivity. The principal indices are listed lowest first, and the birefringence is their spread.", "Tensors have x along a and y in the plane of a and b, and a Born tensor is that of the atom at its site's listed position, with a row for each direction of the field. An element's sites are numbered in the structure's order.", "The structure's stability wasn't tested in HSE06.", "The values leave out spin–orbit coupling.", "The remaining notes are on the crystal's structure and ground state.", "Without spin–orbit coupling, the gap in r²SCAN+rVV10 of a compound of Pb, Bi or Po can be far wider than the real one, as it is in PbTe and Bi₂Te₃.", "With spin–orbit coupling a gap in r²SCAN+rVV10 is usually too narrow, so it needn't be nearer the real one than the gap without."], "caution": "Some of these results are doubtful; see the notes after them.", "structure": {"cell": {"a": 3.944, "b": 17.639, "c": 12.888}, "sites": [["Bi", "4a", 0, 0.2023, 0], ["In", "4a", 0, 0.4598, 0.4087], ["Sn", "4a", 0, 0.1331, 0.292], ["Sn", "4a", 0, 0.1327, 0.646], ["S", "4a", 0, 0.0361, 0.0248], ["S", "4a", 0, 0.2875, 0.6574], ["S", "4a", 0, 0.3219, 0.3503], ["S", "4a", 0, 0.3567, 0.0042], ["S", "4a", 0, 0.4682, 0.749]], "relaxed_in": "r²SCAN+rVV10", "starting_structure": "a calculated one from the Alexandria database"}, "values": {"electronic_permittivity": 10.3, "refractive_index": 3.21, "principal_refractive_indices": [3.042, 3.19, 3.379], "birefringence": 0.337, "reflectance_below_the_gap": 0.275, "electronic_polarisability_Å3_per_formula_unit": 40.4, "electronic_permittivity_tensor": [[11.4, 0, 0], [0, 9.26, 0], [0, 0, 10.2]], "born_charges_e": [{"site": "Bi", "mean": 5.29, "tensor": [[6.63, 0, 0], [0, 4.75, 0.56], [0, 1.15, 4.49]]}, {"site": "In", "mean": 3.03, "tensor": [[2.9, 0, 0], [0, 3.7, -0.7], [0, -0.59, 2.48]]}, {"site": "Sn1", "mean": 3.86, "tensor": [[5.38, 0, 0], [0, 3.32, 0.05], [0, -0.68, 2.88]]}, {"site": "Sn2", "mean": 3.68, "tensor": [[3.64, 0, 0], [0, 3.94, -0.41], [0, 0.19, 3.47]]}, {"site": "S1", "mean": -2.56, "tensor": [[-2.41, 0, 0], [0, -3.8, 0.11], [0, -0.05, -1.46]]}, {"site": "S2", "mean": -3.72, "tensor": [[-4.66, 0, 0], [0, -2.88, -0.43], [0, -0.96, -3.61]]}, {"site": "S3", "mean": -3.45, "tensor": [[-4.33, 0, 0], [0, -2.25, -0.01], [0, 0.75, -3.78]]}, {"site": "S4", "mean": -3.41, "tensor": [[-3.58, 0, 0], [0, -3.39, -0.28], [0, -0.31, -3.26]]}, {"site": "S5", "mean": -2.72, "tensor": [[-3.56, 0, 0], [0, -3.39, -0.16], [0, -0.21, -1.22]]}]}, "ground_state": {"method": "r²SCAN+rVV10", "program": "dft", "energy_above_hull_meV_per_atom": 62, "magnetic_order": "none"}, "notes_on_the_results": {"notes": ["Those differ slightly, which adds to the error of any difference between the runs, and can by itself fail a check.", "The field's first k-mesh was too coarse, so HSE06's response is from a finer one.", "Light that passes straight through the layers has indices of 3.190 and 3.379, which differ by 0.189.", "Where the gap without exact exchange is narrow or closed, as it is here, HSE06's electronic permittivity can be far off. In our test on PbS, as HSE06 relaxed it, it was 24% too low."]}, "run_times": {"this_property": ["HSE06 single point (18 atoms, 20 k-points): 48 s on 16 vCPUs (Intel Xeon).", "HSE06 DFPT permittivity and Born charges with their ground state (18 atoms, 20 k-points): 26 min on 32 vCPUs (Intel Xeon).", "r²SCAN DFPT permittivity and Born charges with their ground state (18 atoms, 20 k-points): 4.0 min on 16 vCPUs (Intel Xeon).", "r²SCAN DFPT permittivity and Born charges with their ground state (18 atoms, 81 k-points, further k-points of its own for the field's response): 2.3 min on 16 vCPUs (Intel Xeon).", "HSE06 DFPT permittivity and Born charges with their ground state (18 atoms, 80 k-points, further k-points of its own for the field's response): 7.2 min on 32 vCPUs (Intel Xeon).", "Together these used 19 vCPU-hours."]}}